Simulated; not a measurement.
{"formula": "TiSn7O16", "space_group": "Immm", "property": "point defect", "of": {"defect": "Nb on Ti's site"}, "method": {"name": "r²SCAN supercell at one k-point, searched from several starting structures in PBEsol, relaxed in VASP, given its energies by single points in our DFT code, corrected for its size, and set against HSE06's band edges", "program": "VASP 6.6.1 for the supercells' structures, with our DFT code for their energies, our DFT code for the band edges and the permittivity, and pydefect 0.10.1 for the correction", "known_error": "Twenty donors' levels were 0.15 eV from measured ones on average, but the seven deeper than 0.1 eV were 0.4 off and the worst 1.4; formation energies were 0.5 eV off for Schottky and Frenkel pairs, nearly all in halides, and a like calculation of neutral oxygen vacancies was 0.8 eV off. All those tests but the oxygen vacancies' had VASP's energies for the supercells, and not our DFT code's. The cells weren't relaxed again in our DFT code, which would usually change the energies only slightly. A capture's relaxation and emission peak are more sensitive to that."}, "notes": ["Charges from +1 to −1 were calculated, in a supercell of 96 atoms whose images lie 9.5 Å apart. There, at one mean-value k-point, away from Γ, VASP relaxed eight defect structures with PBEsol, and then, with r²SCAN, the best at each charge that the defect held. A relaxation stops, often at its first step in the second functional, once it is predicted to gain under 4 meV more in the first or 8 meV in the second, and that gain is counted. One that runs out of steps may have up to 50 meV left. The size correction (after Kumagai and Oba) uses a static permittivity of 13.3 to 18.1 by axis.", "Only the nearest neighbours are listed, so longer bonds may be left out. In such a compound of Ti, HSE06's gap may be too wide as well as too narrow, and the levels' depths err with it. The edges' error also passes into the formation energies of charged states, and of those with a shallow or localised carrier.", "The remaining notes are on the crystal's structure and ground state.", "The gap in r²SCAN is typically 20 to 30% too narrow, by our tests."], "caution": "Some of these results are doubtful; see the notes after them.", "structure": {"cell": {"a": 6.7, "b": 6.708, "c": 12.692}, "sites": [["Ti", "2a", 0, 0, 0], ["Sn", "2c", 0.5, 0.5, 0], ["Sn", "4i", 0, 0, 0.2474], ["Sn", "4j", 0.5, 0, 0.1236], ["Sn", "4j", 0.5, 0, 0.3757], ["O", "4e", 0.2988, 0, 0], ["O", "4f", 0.1955, 0.5, 0], ["O", "8l", 0, 0.1904, 0.1189], ["O", "8l", 0, 0.1944, 0.374], ["O", "8m", 0.3058, 0, 0.2499]], "relaxed_in": "r²SCAN", "starting_structure": "an ordered model of a disordered alloy, made by putting other elements into a structure from the Materials Project or the Crystallography Open Database and relaxing it with the learned potential PET-OMat"}, "values": {"host_band_gap_eV": 3.39, "stable_charges": [1, 0], "further_charges_may_be_stable": true, "transition_levels": [{"charges": "+1/0", "above_valence_band_eV": 2.81, "below_conduction_band_eV": 0.58, "kind": "electron localised at the defect"}], "formation_energy_with_fermi_level_at_valence_band_top_eV": {"+1": -2.9, "0": -0.1}, "formation_energy_with_fermi_level_in_mid_gap_eV": -1.21, "growth_for_these_energies": {"favours_the_defect": "most", "chemical_potentials_from_elements_at_0_K_eV": {"Nb": -3.23, "Ti": -4.37}, "in_equilibrium_with": ["the phases into which the crystal would decompose, in its place", "solid SnO₂ from the Materials Project", "solid SnNb₂O₆ from the Materials Project"]}, "unpaired_electrons": {"+1": 0, "0": 1}, "capture_of_a_carrier": {"charge_before": 0, "captures": "hole", "zero_phonon_line_eV": 2.81, "relaxation_energy_eV": 0.74, "mean_phonon_energy_meV": 81, "huang_rhys_factor": 9.2, "classical_barrier_to_nonradiative_capture_eV": 1.43, "emission_peak_if_radiative_eV": 2.07, "emission_width_at_300_K_eV": 0.6}}, "ground_state": {"method": "r²SCAN", "program": "our DFT code", "energy_above_hull_meV_per_atom": 15, "magnetic_order": "none"}, "notes_on_the_results": {"notes": ["Aligned by the mean electrostatic potential, HSE06's valence-band top lies 0.86 eV below r²SCAN's, and its conduction-band bottom 0.18 eV above r²SCAN's, whose gap is 2.35 eV with the supercell's settings. These values leave out spin–orbit coupling, which hardly changes the ground state's gap. Unless it is said below, a deep level stays put while those edges move, so its depth changes by that edge's shift.", "The formation energies and levels are from single points in our DFT code with r²SCAN, at the same k-point, on the structures that VASP relaxed: the perfect cell's and the defect's at charges of +1 and 0, and also as the trapped electron distorts it. The elements' energies are our DFT code's too, as the chemical potentials are. The structures, the spins, the orbitals that decide which states count and the relaxation that follows a capture are VASP's. So are r²SCAN's own gap and band edges above, and the energy by which the perfect crystal traps a carrier, which therefore compares only roughly with the energies here.", "At the level (+1/0) the electron is localised on a single Nb (one with 6 O neighbours). Its energy is taken from the orbital that it fills, in the distorted cell with that orbital empty, since r²SCAN would spread it out, and moves with the conduction-band bottom from r²SCAN to HSE06. It isn't known whether the defect can turn negative, since no starting structure put a second electron into the first one's distortion.", "At a charge of +1, it has 6 O at 2.00 to 2.03 Å, where Ti had 6 O at 1.98 to 2.00 Å. At a charge of 0 the defect has the localised electron. 81% of its orbital is on one Nb. The Nb's 6 bonds to O, of 2.00 to 2.03 Å, lengthen by between 0.02 and 0.08 Å.", "These energies put the crystal 15 meV per atom above its competing phases of other formulas, which is within the functional's error, so it is taken as level with them, which narrows the chemical potentials' range or fixes them.", "At a charge of 0 the defect can capture a hole from the valence-band top, which frees 2.81 eV. The atoms then move, by 1.0 amu^½ Å in mass-weighted distance, and give 0.74 eV to phonons, so the emission peaks at 2.07 eV. Of that relaxation, 0.31 eV is the correction for the cell's size, mostly for the ions' polarisation beyond it. The motion and its forces are only those within the cell. By the forces that set off that motion, the phonons' mean energy is 81 meV, and so the Huang–Rhys factor is 9.2. That makes the band 0.58 eV wide at half its height in the cold, and 0.60 eV at 300 K. The two states' parabolas cross 1.4 eV up, which is the classical barrier to capture without light. Any error in HSE06's gap passes into these energies. Stiff modes rule the phonons' mean energy, so the Huang–Rhys factor is a lower bound. The hole is taken from its band's edge, though by this method it first traps itself in this crystal, by 0.30 eV, which would lower the zero-phonon line by as much. In our tests in GaN, this method's emission peaks were 0.15 to 0.9 eV too low.", "Where Nb has a partly filled d or f shell, its levels are less sure, since r²SCAN misplaces such a shell. At a charge of −1 the extra electrons spread widely from each of the search's usual starting structures that settled in PBEsol, whose conduction band lies too low. So four distorted starting structures were relaxed again at a k-point where that band lies 0.15 eV higher. None gave a settled structure with those electrons localised in the gap. A DX centre isn't ruled out.", "By this method an electron also traps itself in the perfect crystal, by 0.21 eV, so no more than the rest of its depth binds it to the defect.", "O₂ is taken as no richer than at 1000 K and 1 bar, and all else is at 0 K. With the Fermi level less than 2.90 eV above the valence-band top its energy is below zero, so it would form until it had pushed the Fermi level back. When neutral it costs about nothing, so it mixes freely with the host."]}, "run_times": {"this_property": ["Our DFT code, r²SCAN single point, 5 runs: from 19 s (24 atoms, 32 k-points) to 2.6 min (96 atoms, 1 k-point, spin-polarised) on 4 vCPUs (Intel Xeon), summing to 6.3 min.", "Our DFT code, HSE06 single point (24 atoms, 32 k-points): 62 s on 16 vCPUs (AMD EPYC).", "Our DFT code, r²SCAN single point with band energies, 2 runs (24 atoms, 75 k-points): 23 s (bands at 4 k-points) and 46 s (bands at 14 k-points) on 4 vCPUs (Intel Xeon).", "Our DFT code, r²SCAN DFPT Γ-point phonons, permittivity and Born charges with their ground state (24 atoms, 72 k-points, further k-points of its own for the field's response): 95 s on 16 vCPUs (AMD EPYC).", "pydefect, finite-size charge corrections, 14 runs: 2 to 4 s each on 4 vCPUs, summing to 34 s.", "Its runs, timed or not, include those on the perfect crystal, and any on an element, but not those behind its hull of competing phases."]}}